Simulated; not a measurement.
{"formula": "(NH4)2Nd2(CO3)(C2O4)3·2H2O", "space_group": "P-1", "property": "refractive index and optical absorption", "method": {"name": "r²SCAN+rVV10 by independent particles, moved to HSE06's gap, without excitons, local fields, phonons or spin–orbit coupling", "program": "our DFT code", "known_error": "We have no test with 4f electrons held in the core, and in our tests on 54 other crystals with direct gaps over 1.2 eV, it missed the refractive index measured below the gap by 3% on average."}, "notes": ["The 4f electrons of Nd are held in the core, so every transition from or to them is missing, and the real crystal can absorb light below these onsets.", "Coordinates of k are in the reciprocal axes of the conventional cell.", "The remaining notes are on the crystal's structure and ground state.", "Nd is calculated as trivalent, with its 4f electrons held in the core, so their moment and levels are left out. Its PAW file is pslibrary's, regenerated with an added f projector that was set by agreement with VASP.", "The gap in r²SCAN+rVV10 is usually too narrow, but the 4f levels that are left out, above all Pr's and Tb's, can really lie inside a wide gap, and make the real one narrower still."], "values": {"refractive_index_at_long_wavelengths": 1.63, "electronic_permittivity": 2.67, "refractive_index_at_589_nm": 1.65, "refractive_index_at_589_nm_by_polarisation": {"at 18° from a": 1.62, "at 21° from b": 1.63, "at 40° from c": 1.7}, "birefringence_at_long_wavelengths": 0.082, "birefringence_at_589_nm": 0.088, "abbe_number": 53, "onset_of_direct_absorption_at_1_per_μm_eV": 5.41, "onset_above_band_gap_eV": 0.35, "onset_of_direct_absorption_at_10_per_μm_eV": 6.27, "direct_absorption_at_589_nm_per_μm": 0, "efficiency_of_an_ideal_solar_cell_0.5_μm_thick_by_direct_absorption_percent": 0.0}, "structure": {"cell": {"a": 8.571, "b": 9.467, "c": 10.318, "alpha": 73.3, "beta": 87.61, "gamma": 80.06}, "sites": [["N", "2i", 0.1827, 0.3438, 0.3595], ["N", "2i", 0.2822, 0.7968, 0.8515], ["H", "2i", 0.1688, 0.6461, 0.1597], ["H", "2i", 0.1449, 0.6705, 0.3036], ["H", "2i", 0.1451, 0.2619, 0.327], ["H", "2i", 0.1443, 0.3353, 0.4563], ["H", "2i", 0.1362, 0.4496, 0.3006], ["H", "2i", 0.1978, 0.7883, 0.7877], ["H", "2i", 0.2453, 0.886, 0.891], ["H", "2i", 0.3049, 0.6992, 0.9305], ["H", "2i", 0.3048, 0.3296, 0.3582], ["H", "2i", 0.3576, 0.4441, 0.0603], ["H", "2i", 0.3853, 0.813, 0.799], ["H", "2i", 0.4338, 0.5369, 0.1355], ["Nd", "2i", 0.1952, 0.3086, 0.8177], ["Nd", "2i", 0.354, 0.9, 0.41], ["C", "2i", 0.0127, 0.9365, 0.5669], ["C", "2i", 0.0174, 0.5731, 0.9479], ["C", "2i", 0.2664, 0.5703, 0.5431], ["C", "2i", 0.2871, 0.0218, 0.0825], ["C", "2i", 0.3052, 0.1356, 0.6342], ["C", "2i", 0.3585, 0.1494, 0.1131], ["C", "2i", 0.3934, 0.5747, 0.6442], ["O", "2i", 0.0326, 0.3062, 0.0257], ["O", "2i", 0.0897, 0.6517, 0.2294], ["O", "2i", 0.0942, 0.5586, 0.8447], ["O", "2i", 0.101, 0.0732, 0.3518], ["O", "2i", 0.1432, 0.8504, 0.5844], ["O", "2i", 0.1581, 0.1597, 0.6555], ["O", "2i", 0.1726, 0.4801, 0.583], ["O", "2i", 0.2427, 0.0454, 0.9618], ["O", "2i", 0.2697, 0.6598, 0.426], ["O", "2i", 0.2827, 0.9067, 0.1776], ["O", "2i", 0.3407, 0.5398, 0.0815], ["O", "2i", 0.3694, 0.0647, 0.5503], ["O", "2i", 0.3694, 0.264, 0.0164], ["O", "2i", 0.4047, 0.4756, 0.7557], ["O", "2i", 0.4045, 0.1287, 0.2319], ["O", "2i", 0.4017, 0.187, 0.6964], ["O", "2i", 0.4738, 0.6782, 0.6058]], "relaxed_in": "r²SCAN+rVV10", "starting_structure": "a measured one from the Crystallography Open Database"}, "ground_state": {"method": "r²SCAN+rVV10", "program": "our DFT code", "energy_above_hull_meV_per_atom": 29, "magnetic_order_without_4f_moments": "none"}, "notes_on_the_results": {"notes": ["Every transition is moved up by 1.35 eV, which makes the least direct gap 5.08 eV, as in HSE06. That is also its band gap, to within 0.02 eV.", "The transition across r²SCAN+rVV10's least direct gap, at the zone-boundary point k = (0.5, 0.5, 0.5), is forbidden or nearly so: its Kane energy 2|p|²/m is under 0.01 eV. The first transition at that point whose mean Kane energy is 1 eV or more lies 2.05 eV higher.", "Direct absorption that is under 1 per μm, but can still matter in a thick piece, begins at the least direct gap of 5.08 eV.", "Some polarisation reaches 1 per μm at 5.27 eV, and at 5.53 eV all of them do, a spread of 0.26 eV. The first polarisation lies at 49° from a and the last at 31° from b, 60° apart. In between, the strongest absorption falls back to 1.3 per μm, at 5.38 eV.", "Up to 12 eV, the mean ε₂, smoothed by 0.1 eV, has peaks of 1.6 at 7.2 eV and 4.6 at 9.6 eV.", "The onsets share the error of HSE06's gap. In our tests on crystals other than halides to which it gave 4 to 6 eV, HSE06 missed 14 measured band gaps by 0.4 eV on average, nearly always too narrow, and 28 edges of absorption by as much, either way."]}, "run_times": {"this_property": ["Our DFT code, HSE06 single point with band energies (80 atoms, 8 k-points, bands at 7 k-points): 8.2 min on 32 vCPUs (AMD EPYC).", "Our DFT code, r²SCAN+rVV10 single point with independent-particle optics (80 atoms, 24 k-points, 12-point k-mesh for the optics, 386 bands, k·p interpolation between the k-points): 84 s on 16 vCPUs (AMD EPYC).", "Our DFT code, r²SCAN+rVV10 single point with independent-particle optics (80 atoms, 24 k-points, 1 k-point for the optics, 140 empty bands): 62 s on 16 vCPUs (AMD EPYC).", "Together these used 5.0 vCPU-hours."]}}